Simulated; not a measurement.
{"molecule": "Co(acac)(C2H4)", "what": "The cross section and rate for the ionisation of (acetylacetonato)(ethylene)cobalt by electrons, with its polarisability, in the gas", "formula": "C7H11CoO2", "ligands": {"acac": "acetylacetonato", "C2H4": "ethylene"}, "about": "Each species is calculated as one molecule in vacuum, in its lowest form found. Molecules are chosen to fill series, and some have never been made.", "series": ["The ions of M(acac)(C2H4), in the gas", "The ions of Co(acac)L (L neutral), in the gas"], "method": {"structure": "The lowest form found of the neutral, a triplet, from starts that the learned potential OrbMol-v2 proposed. It was relaxed in ωB97X-D3(BJ), in PySCF.", "cross_section": "The binary-encounter-Bethe (BEB) model of Kim and Rudd (Phys. Rev. A 50, 3954), a formula with no fitted constant, on the binding and kinetic energies of Hartree–Fock orbitals from PySCF 2.15.1. Those are in def2-TZVP. The level with the largest share (18%) of the orbital that ωB97X-D3(BJ)'s ion lacks is moved to ωB97M-V's vertical ionisation energy, as is any that lies above that, and the others keep Hartree–Fock's energies, which are often too deep. The rates depend strongly on those levels, so they're rougher than the peak. It's the total over all the ions that a collision gives, but leaves out excitation followed by autoionisation. Orbitals of like energies are listed together. Atoms beyond Ne have that basis uncontracted, and SBKJC core potentials, after Huo and Kim (Chem. Phys. Lett. 319, 576). Ionisation from those cores is left out.", "on_G₀W₀'s_levels": "The same sum, on ωB97X-D3(BJ)'s orbitals in that basis, with their binding energies from PySCF's G₀W₀ (density-fitted, by analytic continuation), and with no level moved. Each estimates a band of the photoelectron spectrum, without spin–orbit coupling, though beyond about 20 eV a real band often breaks up into satellites. Levels that DFT puts deeper than 40 eV only keep DFT's energies, and are marked so. A level's make-up is Löwdin's, in the free atoms' orbitals. Each spin has levels of its own, which only roughly stand for the ion's multiplets.", "dipole_and_polarisability": "ωB97M-V without its VV10 term, in PySCF, with all electrons in x2c-TZVPPall and diffuse functions. The polarisability is the electronic part alone, from the dipole in small static fields."}, "checks_against_measurements": ["On 1 measured peak cross section of a transition metal's compound, BEB on Hartree–Fock's levels is off by 0.30 Å² (2.0%), but that is too few to judge. BEB on G₀W₀'s levels is off by 9.7%.", "The rates, and the cross sections away from the peak, aren't checked.", "On 23 measured first photoelectron bands of transition metals' compounds (mostly closed shells), G₀W₀ is off by a mean of 0.25 eV (2.6%) and at most 0.7 eV, which passes the limit of 5% that was set beforehand. Their deeper levels aren't checked.", "On 16 measured polarisabilities (of hydrides, halides, three metallocenes and OsO4), ωB97M-V is off by a mean of 0.31 Å³ (3.6%), which passes the limit of 6% that was set beforehand, as do its trends. It had no case like this one, so this counts as unchecked."], "doubts": ["Some of these results are doubtful; see the notes after them."], "vertical_ionisation_energy_eV": {"ωB97M-V": 7.22, "PBE0-D3(BJ)": 7.16, "r²SCAN-D4": 7.18, "B2GP-PLYP-D3(BJ)": 7.03}, "Hartree–Fock_orbitals_[binding_eV,kinetic_eV,electrons]": [[7.6, 57.8, 1], [9.1, 38.9, 2], [10.0, 31.8, 1], [11.3, 77.6, 1], [11.5, 64.4, 1], [11.9, 41.5, 1], [12.7, 69.9, 1], [12.8, 80.9, 1], [13.1, 81.4, 1], [13.2, 48.2, 1], [13.3, 64.2, 2], [13.6, 126.3, 1, "moved to the ionisation energy"], [13.9, 83.8, 1], [14.2, 116.1, 1], [14.5, 110.0, 1], [14.6, 76.1, 2], [14.8, 92.6, 2], [15.1, 69.0, 1], [15.1, 103.9, 1], [15.2, 52.0, 1], [15.3, 32.1, 2], [15.5, 66.5, 1], [15.5, 101.4, 1], [16.1, 65.6, 1], [16.2, 35.7, 1], [16.3, 49.8, 2], [16.6, 146.7, 1], [16.7, 32.0, 1], [16.7, 35.6, 1], [16.9, 44.8, 1], [17.1, 75.0, 1], [17.4, 99.8, 1], [18.1, 39.0, 1], [18.2, 52.2, 1], [18.7, 59.9, 1], [18.8, 85.3, 1], [20.0, 52.9, 1], [20.1, 59.2, 1], [20.9, 38.9, 1], [21.7, 35.4, 1], [21.9, 47.1, 2], [26.0, 37.6, 2], [27.4, 39.5, 3], [28.0, 40.3, 1], [28.9, 44.4, 2], [37.4, 70.1, 4], [77.2, 114.3, 1], [79.1, 114.7, 2], [81.9, 115.3, 2], [83.5, 115.1, 1], [122.0, 60.3, 1], [125.3, 60.5, 1], [306.1, 435.9, 14], [559.0, 794.4, 4]], "BEB_cross_section_Å²": {"8 eV": 0.068, "10 eV": 0.467, "12 eV": 1.18, "15 eV": 2.66, "20 eV": 6.38, "30 eV": 12.7, "50 eV": 18.8, "70 eV": 20.8, "100 eV": 21.1, "200 eV": 17.9, "500 eV": 11.2, "1000 eV": 6.94}, "its_peak": {"eV": 88, "Å²": 21.2}, "BEB_rate_coefficient_for_Maxwellian_electrons_m³_per_s": {"kT = 2 eV": {"value": 6.7e-16, "with_the_methods'_highest_and_lowest_ionisation_energies": [6.7e-16, 6.9e-16]}, "kT = 3 eV": {"value": 4.3e-15, "with_the_methods'_highest_and_lowest_ionisation_energies": [4.3e-15, 4.4e-15]}, "kT = 5 eV": {"value": 2.5e-14, "with_the_methods'_highest_and_lowest_ionisation_energies": [2.5e-14, 2.5e-14]}, "kT = 10 eV": {"value": 1.3e-13, "with_the_methods'_highest_and_lowest_ionisation_energies": [1.3e-13, 1.3e-13]}}, "on_G₀W₀'s_levels": {"G₀W₀_levels_[binding_eV,kinetic_eV,electrons,make-up]": [[7.5, 114.3, 1, "45% Co 3d, 34% C 2p"], [7.8, 196.8, 1, "92% Co 3d"], [7.9, 104.2, 1, "36% C 2p, 34% Co 3d"], [8.3, 114.9, 1, "45% O 2p, 29% Co 3d"], [8.4, 52.9, 1, "56% C 2p, 36% O 2p"], [8.4, 137.2, 1, "59% Co 3d, 26% C 2p"], [9.2, 148.9, 1, "58% Co 3d, 24% C 2p"], [9.4, 187.7, 1, "82% Co 3d"], [9.8, 137.1, 1, "54% Co 3d, 32% C 2p"], [10.0, 76.9, 1, "50% O 2p, 30% C 2p"], [10.2, 157.4, 1, "64% Co 3d"], [10.3, 123.3, 1, "43% Co 3d, 31% O 2p"], [10.6, 50.8, 1, "47% C 2p, 44% O 2p"], [10.7, 135.5, 1, "50% Co 3d, 22% O 2p"], [11.3, 47.9, 1, "57% C 2p, 26% O 2p"], [11.5, 100.9, 1, "41% C 2p, 35% Co 3d"], [12.3, 49.4, 1, "49% O 2p, 31% C 2p"], [12.4, 47.0, 1, "35% C 2p, 35% O 2p"], [12.8, 54.1, 1, "39% C 2p, 31% H 1s"], [12.9, 32.6, 1, "48% C 2p, 42% H 1s"], [12.9, 40.6, 1, "42% C 2p, 33% O 2p"], [12.9, 45.8, 1, "41% C 2p, 32% O 2p"], [13.5, 36.2, 1, "57% C 2p, 31% H 1s"], [13.7, 42.0, 2, "52% C 2p, 25% H 1s"], [13.9, 43.7, 1, "51% C 2p, 24% H 1s"], [14.2, 30.5, 1, "55% C 2p, 35% H 1s"], [14.2, 34.7, 1, "53% C 2p, 32% H 1s"], [14.4, 47.1, 2, "50% C 2p, 36% O 2p"], [14.7, 34.6, 2, "63% C 2p, 24% H 1s"], [14.7, 43.8, 1, "61% C 2p, 24% H 1s"], [15.0, 31.4, 3, "60% C 2p"], [16.0, 28.2, 2, "64% C 2p, 28% H 1s"], [16.0, 36.7, 2, "56% C 2p"], [16.2, 53.4, 2, "42% O 2p, 38% C 2p"], [17.4, 53.8, 2, "42% O 2p"], [19.1, 47.4, 2, "40% C 2p, 27% C 2s"], [19.4, 35.9, 2, "36% C 2s, 35% H 1s"], [22.4, 38.6, 2, "44% C 2s, 30% C 2p"], [23.9, 40.8, 3, "53% C 2s, 22% H 1s"], [24.3, 40.3, 1, "63% C 2s, 21% H 1s"], [24.4, 45.0, 2, "54% C 2s, 21% C 2p"], [31.2, 70.6, 4, "57% O 2s"], [66.3, 113.5, 3, "99% Co 3p", "DFT's"], [69.5, 114.8, 3, "100% Co 3p", "DFT's"], [104.4, 59.8, 1, "98% Co 3s", "DFT's"], [107.4, 60.3, 1, "98% Co 3s", "DFT's"], [280.1, 435.5, 14, "99% C 1s", "DFT's"], [522.6, 793.8, 4, "100% O 1s", "DFT's"]], "BEB_cross_section_Å²": {"8 eV": 0.0314, "10 eV": 0.561, "12 eV": 1.5, "15 eV": 3.66, "20 eV": 8.77, "30 eV": 16.5, "50 eV": 23.5, "70 eV": 25.4, "100 eV": 25.4, "200 eV": 21.3, "500 eV": 13.2, "1000 eV": 8.19}, "its_peak": {"eV": 84, "Å²": 25.7}, "BEB_rate_coefficient_for_Maxwellian_electrons_m³_per_s": {"kT = 2 eV": 8.5e-16, "kT = 3 eV": 5.7e-15, "kT = 5 eV": 3.4e-14, "kT = 10 eV": 1.7e-13}, "agreement": "Its first level, at 7.51 eV, is 4% above ωB97M-V's vertical ionisation energy. Its peak is 21% above that on Hartree–Fock's levels, and its rate at kT = 3 eV is 32% above theirs."}, "in_ωB97M-V": {"dipole_moment_D": 0.99, "mean_polarisability_Å³": 18.7}, "atoms_in_ωB97X-D3(BJ)_Å": "Co 0.000 0.000 0.000; C 1.944 -3.446 1.493; C 1.500 -2.384 0.513; O 0.672 -1.532 0.976; C 1.998 -2.410 -0.800; C 1.665 -1.494 -1.825; C 2.255 -1.701 -3.204; O 0.901 -0.489 -1.709; H 2.656 -4.157 1.056; H 2.403 -2.956 2.366; H 1.058 -3.990 1.856; H 2.686 -3.216 -1.057; H 2.925 -2.569 -3.256; H 1.433 -1.830 -3.925; H 2.804 -0.794 -3.497; C -0.744 1.691 0.756; C -0.853 1.691 -0.642; H -1.615 1.452 1.379; H 0.044 2.267 1.256; H -0.152 2.248 -1.271; H -1.809 1.433 -1.118", "notes_on_the_results": {"doubts": ["In the reference determinant of B2GP-PLYP-D3(BJ), Co(acac)(C2H4) is a mixture of spins (⟨S²⟩ is 2.52, against 2.00 for a pure triplet), which makes B2GP-PLYP-D3(BJ) less sure."]}, "run_times": ["ωB97X-D3(BJ) relaxations of a neutral species, with its vibrations, and its single points in four functionals and with spin–orbit coupling, and its ions at that structure, its Hartree–Fock orbitals and its dipole in small fields, in PySCF (21 atoms): 3,782 s on 8 vCPUs (AMD EPYC).", "ωB97X-D3(BJ) single points of a neutral and its cation, with the neutral's Hartree–Fock orbitals and G0W0 levels, in PySCF (21 atoms): 1,246 s on 8 vCPUs (AMD EPYC)."]}